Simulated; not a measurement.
{"formula": "Li3BiBr6", "space_group": "C2", "property": "Bader charges", "method": {"name": "r²SCAN+rVV10, with Bader's analysis of the density", "program": "our DFT code", "known_error": "In our tests on over 100 crystals, our DFT code's and VASP's mean charges of an element differed by 0.01 e in the median, and by about 0.3 e at most, in perchlorates, where our DFT code's match a calculation with all the electrons."}, "notes": ["A Bader charge is not an oxidation state: in a salt it's usually smaller, and in an alloy it also counts how the atoms share the space.", "Our own script averages the atoms' charges, and gives any maximum of the density on a bond between two like atoms of a non-metal or metalloid to those atoms.", "The values leave out spin–orbit coupling.", "The remaining notes are on the crystal's structure and ground state.", "Without spin–orbit coupling, the gap in r²SCAN+rVV10 of a compound of Pb, Bi or Po can be far wider than the real one, as it is in PbTe and Bi₂Te₃.", "With spin–orbit coupling a gap in r²SCAN+rVV10 is usually too narrow, so it needn't be nearer the real one than the gap without."], "values": {"mean_charges_e": {"Li": 0.91, "Bi": 1.52, "Br": -0.71}, "mean_basin_volumes_Å3": {"Li": 3.9, "Bi": 21.4, "Br": 37.9}}, "structure": {"cell": {"a": 6.862, "b": 11.952, "c": 6.796, "beta": 110.05}, "sites": [["Li", "2a", 0, 0, 0], ["Li", "2a", 0, 0.3388, 0], ["Li", "2b", 0, 0.508, 0.5], ["Bi", "2a", 0, 0.6686, 0], ["Br", "4c", 0.246, 0.498, 0.2563], ["Br", "4c", 0.2392, 0.1628, 0.2496], ["Br", "4c", 0.2406, 0.3456, 0.7597]], "relaxed_in": "r²SCAN+rVV10", "starting_structure": "a calculated one, made by putting other elements into a structure from the Materials Project or the Crystallography Open Database and relaxing it with the learned potential PET-OMat"}, "ground_state": {"method": "r²SCAN+rVV10", "program": "our DFT code", "energy_above_hull_meV_per_atom": 5, "magnetic_order": "none"}, "run_times": {"this_property": ["Our DFT code, r²SCAN+rVV10 single point with Bader charges (10 atoms, 180 k-points): 21 s on 16 vCPUs (Intel Xeon)."]}}